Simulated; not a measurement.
{"formula": "BaAg2AsS4", "space_group": "I222", "property": "magnetic ground state among collinear orders", "method": {"name": "r²SCAN+rVV10", "program": "dft", "known_error": "On insulators without a U in our tests, it told rightly whether a magnet has a net moment or is an antiferromagnet in 124 of 135, missed measured ordered moments by 0.4 μB on average, and gave an order to 9 of 22 that really have none. Its competing phases and elements may have used any of our builds. Put on one zero, their energies agreed within 0.13 meV per atom in nine of ten, but about one magnetic run in fifty ended in another state."}, "notes": ["The moments are spins alone, and a site's is that within a sphere whose radius is about 0.4 of its atom's shortest bond."], "caution": "Some of these results are doubtful; see the notes after them.", "structure": {"cell": {"a": 6.737, "b": 7.07, "c": 8.031}, "sites": [["Ag", "4i", 0, 0, 0.3075], ["Ba", "2b", 0.5, 0, 0], ["As", "2d", 0, 0.5, 0], ["S", "8k", 0.1959, 0.3065, 0.1666]], "relaxed_in": "r²SCAN+rVV10", "starting_structure": "a calculated one from the Alexandria database"}, "values": {"magnetic_order": "antiferromagnetic", "kind_of_order_is_decided_in_this_method": true, "net_moment_μB_per_formula_unit": 0.0, "site_moments_μB": {"Ag": [0.01, -0.01], "As": [0.1, -0.1], "S": [0.11, -0.11]}, "list_of_orders": [{"order": "the ground state's order (spins opposed in half of the S–S pairs at 3.71 Å, none at 3.76 Å, none at 4.89 Å and all at 5.07 Å)", "energy_meV_per_magnetic_atom": -2.2}, {"order": "spins opposed in half of the S–S pairs at 3.71 Å, none at 3.76 Å, all at 4.89 Å and none at 5.07 Å", "energy_meV_per_magnetic_atom": -1.9}, {"order": "spins opposed in half of the S–S pairs at 3.71 Å, none at 3.76 Å, all at 4.89 Å and all at 5.07 Å", "energy_meV_per_magnetic_atom": -1.4}, {"order": "spins opposed in all of the S–S pairs at 3.71 Å, none at 3.76 Å, none at 4.89 Å and none at 5.07 Å", "energy_meV_per_magnetic_atom": -0.4}, {"order": "parallel spins", "energy_meV_per_magnetic_atom": 0}]}, "ground_state": {"method": "r²SCAN+rVV10", "program": "dft", "energy_above_hull_meV_per_atom": 95}, "notes_on_the_results": {"notes": ["By their coarse meshes of k-points, the list's energies can be several meV off.", "Spins are parallel out to 2.32 Å, and opposed in half of the S–S pairs at 3.71 Å and in none at 3.76 Å. Each spin is spread over several atoms or lies between them. The spin density's absolute value adds up to 0.96 μB per formula unit, and the moments within atomic spheres, without their signs, to 0.57. The state that counts as parallel spins has a net moment of 0.93 μB per formula unit.", "This is the lowest state found from ten collinear starts. The list's distances and energies, per As or S atom, are from rougher runs with fewer k-points, on the structure relaxed from parallel spins. With the full k-points, and relaxed only where that promised a gain, this state lies 2.0 meV per As or S atom below parallel spins. Relaxing this order promised next to no gain, so its structure is the one to which the parallel start relaxed. The list leaves out the starts that lost their opposed spins, or that were compared only on other k-points.", "In r²SCAN+rVV10, a gap as narrow as this crystal's is often half the real one, or less.", "In a separate calculation of its elastic constants at 0 K, a strain lowered the structure's energy, so it came out mechanically unstable. These values are for it undistorted. That separate calculation had parallel spins, on the nearly identical structure to which they relax."]}}